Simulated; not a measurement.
{"film": "amorphous InGaZnO₄ (cooled at 270 K/ps)", "defect": "one H in an oxygen vacancy", "method": "Plane-wave PAW DFT in VASP 6.6.1, with the potentials In_d, Ga_d_GW, Zn, O and H, at 450 eV, in a periodic amorphous cell of about 72 metal atoms, made self-consistent at the one k-point (¼, ¼, ¼). Each run begins with a rough one in PBEsol, which in a charged cell gives a BRMIX warning, as it starts from neutral atoms. Every run is a single point at a structure that r²SCAN relaxed in our DFT code, in a cell that a learned potential had quenched. A defect's structure is a minimum from a search about one site. It needn't be the lowest there, nor its charge the stable one. The cell has one defect for about 100 O, and a uniform background cancels any charge. Its O are matched to the perfect film's by the least movement, which also names any vacant site, and a distance from the defect is from the nearest of that site and its H. r²SCAN and LAK are meta-GGAs, and HSE06 is a screened hybrid. A shift is a core electron's binding energy, as XPS sees it, less its element's mean in the perfect cell. An initial-state shift has no hole, and is that of the depth of r²SCAN's 1s level, for the metals too. A shift with the hole comes from the cost in total energy of taking an electron from one atom's O 1s, In 3d, Ga 2p or Zn 2p shell and out of the cell, while the valence electrons relax, without spin, and the atoms and the other core electrons are held. That cost less the 1s level's depth is set against its mean over eight O, or two atoms of that metal, drawn at random from the perfect cell, and the difference is added to the initial-state shift. A defect's cell is aligned with the perfect one on the levels of the half of the atoms that lie furthest from the defect. The atoms described are any hydroxyl's O, the nearest metal to any H on metal and, where electrons are trapped, the nearby metal or pair of metals whose spheres gain most s electrons in r²SCAN. Beside an H, those must also match the metals that hold the electrons in our DFT code. If that leaves no O or no metal, the most changed one is added, which is that within 4 Å whose 1s level the defect moves most, up or down. In, Ga and Zn count as bonded to O within 2.65, 2.35 and 2.5 Å, and to H within 2.45, 2.2 and 2.25, and H to O within 1.3.", "film's_making": "The film is modelled by 8 cubic, periodic and stoichiometric cells of 168 atoms, with no surface and no hydrogen of their own. A learned potential cooled each from a melt, at 270 K/ps from 1,900 to 700 K, at no pressure. r²SCAN relaxed the cells to zero pressure, though a cube keeps a shear stress of about 1 GPa, and aged them: it put a vacancy (neutral, and +2) or a proton at each O, or a hydride beside each metal atom, relaxed, undid that and relaxed again, and kept any form that was over 0.04 eV lower with no O–O or metal–metal bond. A wider search can still find lower ones. A sputtered or ALD film isn't made so, and its structure may differ.", "known_errors": "An initial-state shift can have the wrong sign beside a defect: in our first 450 or so defects, r²SCAN's hole added 0.4 to 1.0 eV at a hydroxyl, and took 0.3 to 1.0 eV from a metal with trapped electrons, 0.2 ± 0.1 from a hydride's metal and 0.1 ± 0.2 from an O beside a vacancy. Beside a charged defect that was alone, with no free carriers, the shifts would be roughly 0.2 eV higher for each positive charge and lower for each negative one, which can be 100% of them, and that isn't added. The few drawn atoms leave the zero of the shifts with a hole unsure by about 0.04 eV, or 8% of a shift of 0.5 eV. In five defects' cells, a cutoff of 600 eV or four k-points moved r²SCAN's shifts by at most 0.01 eV, or 2% of their mean size. Between gases, such shifts were within about 5% of those of PySCF with all electrons, though each metal had only two or three gases. No larger cell was tried, and no second code has repeated a film.", "lab_check": "Against hydroxyls' measured O 1s shifts in eight crystalline hydroxides and oxyhydroxides, r²SCAN's were 14% (0.16 eV) off on average, mostly too small, which passes our bar of 25%. LAK's and HSE06's were 12% off. In amorphous InGaZnO₄, ZnGa₂O₄ and ZnAl₂O₄, seven separations of O 1s from a metal's line, less the same in that metal's own oxide, were 92% (0.23 eV) off in r²SCAN, which misses that bar, though the sources themselves scatter by 0.1 to 0.3 eV. The shifts of metal–metal bonds in GaSe and InSe had the right sign and were 33% too small, but are too few for a test. No shift at a vacancy or a hydride was checked.", "series": "XPS shifts: single H atoms in oxygen vacancies in amorphous InGaZnO₄ (cooled at 270 K/ps)", "cell": {"name": "cell 7, site 73", "atoms_with_no_defect": "In24 Ga24 Zn24 O96", "side_Å": 12.9, "film's_density_g/cm³": 5.75}, "charge": "+1", "hydrogen_is": "H on metal", "metals_about_the_vacant_site_in_the_perfect_film": "In2Ga2", "atoms_within_4_Å_of_the_defect_or_described_below,_by_their_numbers_in_this_cell,_xyz_in_Å": "the vacant site: -0.30 -0.02 -0.46; H 167: 0.00 0.00 0.00; Ga 34: 0.92 1.36 -0.47; In 3: -1.16 -1.29 0.92; O 99: 0.90 0.37 -2.21; Ga 40: 0.32 -1.43 -2.23; O 98: -0.84 -2.36 -1.13; O 86: 0.65 2.02 1.36; In 17: -2.33 1.44 -0.91; O 149: -2.78 -0.55 -0.23; O 100: -0.42 2.55 -1.10; O 127: 0.57 -2.50 1.39; O 164: -1.58 0.02 2.48; O 117: 2.88 -0.74 0.52; In 10: 0.16 0.91 3.00; O 80: -2.43 0.62 -2.92; O 148: 2.71 1.88 -0.50; Ga 39: 2.38 -2.26 1.52; O 87: -2.41 2.63 0.83; O 125: 2.03 -2.20 -2.32; Zn 68: -2.95 -2.68 -1.11; Ga 25: 3.57 1.00 0.91; Zn 51: 3.42 -1.01 -1.41; O 113: -0.43 -1.72 -3.92; In 2: -0.58 3.72 0.94", "atoms": [{"line": "O 1s of atom 99", "is": "the most changed O within 4 Å", "neighbours_(and_how_many_O_each_metal_has)": "Ga at 1.88 Å (4 O), Ga at 1.89 Å (4 O), Ga at 2.01 Å (4 O)", "from_the_defect_Å": 2.16, "in_the_perfect_film": "Ga at 1.80 Å (4 O), Ga at 1.95 Å (5 O), Ga at 1.99 Å (5 O)", "moved_from_there_Å": 0.28, "initial-state_shift_in_r²SCAN_eV": 0.62, "of_which_the_change_from_the_perfect_film_eV": 0.82, "shift_with_the_hole_eV": {"r²SCAN": 0.72, "LAK": 0.74, "HSE06": 0.76}}, {"line": "Ga 2p of atom 34", "is": "the nearest metal to an H on metal", "neighbours": "O at 1.86, 1.91, 1.96 and 2.01 Å; H at 1.71 Å; nearest metal Ga at 3.01 Å", "from_the_defect_Å": 1.71, "in_the_perfect_film": "O at 1.88, 1.90, 1.90, 1.99 and 2.00 Å; nearest metal Ga at 3.04 Å", "moved_from_there_Å": 0.16, "initial-state_shift_in_r²SCAN_eV": 0.56, "of_which_the_change_from_the_perfect_film_eV": 0.49, "shift_with_the_hole_eV": {"r²SCAN": 0.34, "LAK": 0.37, "HSE06": 0.34}}], "other_atoms_within_4_Å": {"columns": "the atom (and its neighbours), its distance from the defect in Å, its initial-state shift in r²SCAN, and the change in that from the perfect film, in eV", "rows": ["In 3 (5 O and 1 H, was 6 O) 1.97 0.05 0.50", "Ga 40 (4 O, was 5 O) 2.35 0.63 0.34", "O 98 (InGaZn2) 2.49 0.46 0.68", "O 86 (In2Ga) 2.52 -0.20 0.15", "In 17 (5 O, was 6 O) 2.54 0.62 0.29", "O 149 (In2GaZn) 2.55 0.47 0.40", "O 100 (In2Ga2) 2.66 0.65 0.36", "O 127 (InGa2) 2.92 0.48 0.10", "O 164 (In2Zn) 2.94 -0.42 0.09", "O 117 (Ga2Zn) 3.02 0.64 0.07", "In 10 (4 O) 3.14 0.09 0.03", "O 80 (In3Zn) 3.32 0.41 0.12", "O 148 (InGa2) 3.34 0.19 0.07", "Ga 39 (4 O) 3.62 0.65 0.02", "O 87 (In2Ga) 3.63 0.00 0.11", "O 125 (InGaZn2) 3.69 0.58 0.20", "Zn 68 (5 O) 3.81 0.20 0.31", "Ga 25 (4 O) 3.81 0.17 0.02", "Zn 51 (4 O) 3.83 0.25 0.09", "O 113 (GaZn3) 3.86 0.53 0.16", "In 2 (6 O) 3.88 -0.08 0.11"]}, "initial-state_shifts_in_r²SCAN_of_the_cell's_95_O": {"mean_change_from_the_perfect_film_of_the_13_within_4_Å_eV": 0.26, "greatest_eV": {"here": 0.78, "at_the_same_sites_in_the_perfect_film": 0.7}, "number_over_+0.8_eV": {"here": 0, "at_the_same_sites_in_the_perfect_film": 0}}, "rough_addition_to_the_shifts_beside_the_defect_if_it_were_alone,_with_no_background_or_free_carriers,_as_a_point_charge_in_the_film's_calculated_static_permittivity_eV": 0.21, "mean_seconds_for_one_hole_on_16_vCPUs,_with_the_last_two_starting_from_r²SCAN's_orbitals": {"the start in PBEsol": 226, "r²SCAN": 373, "LAK": 412, "HSE06": 2338}, "run_times": ["r²SCAN ground state, with core levels and field gradients, in VASP, 2 runs (168 atoms): 680 to 706 s each on 16 vCPUs (AMD EPYC, Intel Xeon).", "single points with a core hole in r²SCAN, then LAK, then HSE06, in VASP, 2 runs (168 atoms): 3,234 to 3,465 s each on 16 vCPUs (Intel Xeon).", "LAK ground state, with core levels and field gradients, in VASP (168 atoms): 766 s on 16 vCPUs (Intel Xeon).", "HSE06 ground state, with core levels and field gradients, in VASP (168 atoms): 2,963 s on 16 vCPUs (AMD EPYC)."]}